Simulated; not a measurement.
{"reaction": "GeMe3(OiPr) → GeHMe3 + Me2CO", "what": "β-Hydride elimination from OiPr in isopropoxytrimethylgermane, in the gas", "ligands": {"Me": "methyl", "OiPr": "isopropoxo"}, "about": "Each species is calculated as one uncharged molecule in vacuum, in its lowest form found, whatever its form in a real solid, liquid or vapour. Molecules are chosen to fill series, and some have never been made.", "series": ["β-Hydride elimination from OiPr in MMe3(OiPr), in the gas", "β-Hydride elimination from X in GeMe3X, in the gas", "β-Hydride elimination from OiPr in Ge(OiPr)Z3, in the gas"], "method": {"program": "The DFT code, in Gaussian basis sets, with all electrons and scalar relativity (X2C).", "structures": "Shapes, conformers and spins were searched with the learned potential OrbMol-v2. The lowest few of each spin were then relaxed in PBE0-D3(BJ), which also gave the harmonic vibrations. That used x2c-TZVPPall on C and H, and the energies' basis on other atoms.", "energies": "Single points on those structures, each with a search for lower electronic states, in x2c-TZVPPall (quadruple zeta from K on) with added diffuse functions, and with no counterpoise correction. Open shells are unrestricted, and so is a singlet where that lowers it. Each species has the spin that is lowest in ωB97M-V, which is the main method. ωB97M(2) is a double hybrid.", "CCSD(T)": "On restricted Hartree–Fock orbitals, in x2c-TZVPPall, plus MP2's change on going to x2c-QZVPPall with added diffuse functions. Hf to Hg instead have cc-pwCVTZ-PP and cc-pwCVQZ-PP, with core potentials. The valence is correlated, with any shells just under it, and the rest is frozen. It isn't extrapolated to a complete basis.", "thermal_terms": "An ideal gas at 1 bar, of rigid rotors with PBE0-D3(BJ)'s unscaled harmonic vibrations. The entropy of modes under about 100 cm⁻¹ is damped by Grimme's formula. Only one conformer counts, so entropies and free energies of floppy molecules are rough. All the methods share these terms, and the spin–orbit shift.", "charges_and_bond_orders": "Intrinsic charges and spin populations come from the DFT code's own form of intrinsic atomic orbitals, and bond orders are Wiberg–Mayer indices in similar orbitals.", "spin_orbit_coupling": "Only degenerate radicals' first-order lowering is counted, from their PBE0 orbitals, or for a free atom from the DFT code's built-in PBE atom."}, "check_against_measurements": "This kind of step is unchecked, as the check had no such case. On 16 measured enthalpies of reductive elimination (of H2, CH4, SiH4 or a halogen, mostly from groups 13 and 14), ωB97M-V is off by a mean of 11 kJ/mol (3.7%), and passes the marks that were set beforehand.", "check_of_the_search": "Of 139 random reactions that were searched again, with 2.5 times the effort and other random starts, 0 of 263 species and 2 of 32 saddles came out over 4 kJ/mol lower. The largest fall in a barrier was 41 kJ/mol (13%). The reaction enthalpies moved by a mean of 0.1 kJ/mol (0.04%). That leaves out 1 whose repeat hadn't ended.", "products_less_reactants": {"enthalpy_at_298_K_kJ_per_mol": {"ωB97M-V": 89.9, "PBE0-D3(BJ)": 90.7, "r²SCAN-D4": 88.5, "ωB97M(2)": 92.1, "CCSD(T)": 94.2}, "agreement": "The 5 values agree on its sign. They span 6 kJ/mol, or 6% of ωB97M-V's.", "its_parts_kJ_per_mol": {"ωB97M-V electronic energy": 105.9, "spin–orbit shift": 0.0, "PBE0-D3(BJ) zero-point energy": -17.6, "heating to 298 K": 1.6}, "PBE0-D3(BJ)_entropy_at_298_K_J_per_mol_K": 169, "ωB97M-V_Gibbs_energy_at_1_bar_kJ_per_mol": {"298 K": 39, "500 K": 4, "700 K": -31}, "D3(BJ)_dispersion's_part_of_PBE0's_value_kJ_per_mol": 13.9}, "barrier": {"path": "One step, in the reactant's spin, in which a hydrogen moves from the ligand's β carbon to the centre, through a four-membered ring. No other mechanism was searched, and one may be faster.", "search": "It's the lowest found in 16 tries with the learned potential OrbMol-v2, refined in PBE0-D3(BJ). Only the potential's own saddle, which lies close by, was followed downhill to both sides.", "check_against_measurements": "This reaction counts as unchecked, as the check had too few cases like it. A check on 9 measured activation energies (of β-hydride elimination from alkyls of B, Al and Ga, and of the decay of SiH4, Si2H6 and GeH4) missed its marks, as only 5 gave a saddle in PBE0. With ωB97M-V added for such saddles, 9 of the same cases give one, and ωB97M-V is off by a mean of 10 kJ/mol (6.3%), and most on Si2H6, whose saddle lies under its products. Its changes between like molecules are 83% off, and too few are clear for a verdict.", "from_the_separate_reactants_to_the_saddle_without_tunnelling": {"enthalpy_at_298_K_kJ_per_mol": {"ωB97M-V": 247.8, "PBE0-D3(BJ)": 237.8, "r²SCAN-D4": 231.5, "ωB97M(2)": 252.3, "CCSD(T)": 254.1}, "agreement": "The 5 values agree on its sign. They span 23 kJ/mol, or 9% of ωB97M-V's.", "its_parts_kJ_per_mol": {"ωB97M-V electronic energy": 262.7, "spin–orbit shift": 0.0, "PBE0-D3(BJ) zero-point energy": -13.7, "heating to 298 K": -1.2}, "PBE0-D3(BJ)_entropy_at_298_K_J_per_mol_K": -14, "ωB97M-V_Gibbs_energy_at_1_bar_kJ_per_mol": {"298 K": 252, "500 K": 254, "700 K": 256}, "D3(BJ)_dispersion's_part_of_PBE0's_value_kJ_per_mol": -2.8}, "saddle_in_PBE0-D3(BJ)": {"imaginary_wavenumber_cm⁻¹": 542, "breaking": [{"bond": "C–H", "length_Å": 1.333, "order": 0.48}, {"bond": "Ge–O", "length_Å": 2.274, "order": 0.17}], "forming": [{"bond": "Ge–H", "length_Å": 1.743, "order": 0.33}], "moving_hydrogen's_intrinsic_charge_e": -0.04, "centre's_intrinsic_charge_e": 1.16, "atoms_Å": "Ge 0.000 0.000 0.000; C -0.343 0.732 1.753; H 0.607 0.854 2.277; H -0.813 1.711 1.656; H -1.011 0.074 2.300; C 1.606 0.913 -0.718; H 1.488 1.996 -0.675; H 2.474 0.633 -0.114; H 1.792 0.616 -1.751; C 0.232 -1.892 -0.301; H 1.257 -2.165 -0.042; H 0.072 -2.118 -1.355; H -0.484 -2.451 0.294; C -2.821 1.722 -0.920; C -2.162 0.361 -1.073; C -2.393 -0.261 -2.442; O -2.230 -0.441 -0.048; H -2.533 2.182 0.025; H -3.900 1.547 -0.887; H -2.598 2.400 -1.746; H -0.911 0.779 -1.265; H -3.451 -0.535 -2.487; H -2.170 0.422 -3.264; H -1.810 -1.174 -2.549"}}, "rates": {"method": "Transition-state theory for this one path, with no tunnelling or recrossing. It's capped where the step or its reverse would outrun the collisions of hard spheres 5 Å across. It's the forward rate alone, in the high-pressure limit, so a small molecule at a reactor's pressure can be far slower, and a surface far faster. The rates aren't checked against measurements, and an error of 10 kJ/mol changes one 8-fold at 300 °C. The methods share their entropies, whose error can be tenfold too, and isn't in the spread.", "200 °C": {"log10_of_the_rate_per_s": {"ωB97M-V": -15.0, "PBE0-D3(BJ)": -13.9, "r²SCAN-D4": -13.2, "ωB97M(2)": -15.5, "CCSD(T)": -15.7}, "spread_across_methods_in_powers_of_ten": 2.5, "in_ωB97M-V": {"set_by": "the saddle", "ΔH_kJ_per_mol": 247, "log10_of_the_prefactor_of_exp(−ΔH/RT)_per_s": 12.3}}, "300 °C": {"log10_of_the_rate_per_s": {"ωB97M-V": -10.1, "PBE0-D3(BJ)": -9.2, "r²SCAN-D4": -8.7, "ωB97M(2)": -10.6, "CCSD(T)": -10.7}, "spread_across_methods_in_powers_of_ten": 2.1, "in_ωB97M-V": {"set_by": "the saddle", "ΔH_kJ_per_mol": 247, "log10_of_the_prefactor_of_exp(−ΔH/RT)_per_s": 12.4}}, "400 °C": {"log10_of_the_rate_per_s": {"ωB97M-V": -6.7, "PBE0-D3(BJ)": -5.9, "r²SCAN-D4": -5.4, "ωB97M(2)": -7.0, "CCSD(T)": -7.2}, "spread_across_methods_in_powers_of_ten": 1.8, "in_ωB97M-V": {"set_by": "the saddle", "ΔH_kJ_per_mol": 247, "log10_of_the_prefactor_of_exp(−ΔH/RT)_per_s": 12.5}}}, "species": [{"species": "GeMe3(OiPr)", "name": "isopropoxytrimethylgermane", "formula": "C6H16GeO", "spin": "singlet", "starts_relaxed": {"by the learned potential": 32, "by DFT, until clearly higher": 2}, "in_PBE0-D3(BJ)": {"bonds_to_the_centre": [{"ligand": "Me", "count": 1, "distances_Å": {"Ge–C": 1.935}, "bond_order": 0.91, "relaxed_force_constant_N_per_m": 271, "ligand's_intrinsic_charge_e": -0.24}, {"ligand": "Me", "count": 2, "distances_Å": {"Ge–C": 1.946}, "bond_order": 0.88, "relaxed_force_constant_N_per_m": 258, "ligand's_intrinsic_charge_e": -0.26}, {"ligand": "OiPr", "count": 1, "distances_Å": {"Ge–O": 1.789}, "bond_order": 0.76, "relaxed_force_constant_N_per_m": 356, "ligand's_intrinsic_charge_e": -0.45}], "angles_degrees": {"C–Ge–C": [111, 113], "C–Ge–O": [103, 108]}, "centre's_charge_e": {"intrinsic": 1.21, "Bader": 1.83}, "dipole_moment_D": 1.49, "highest_filled_level_eV": -7.13, "orbital_gap_eV": 6.83, "zero_point_energy_kJ_per_mol": 545.8, "entropy_at_298_K_J_per_mol_K": 474, "strongest_harmonic_infrared_bands_[cm⁻¹,km/mol]": [[672, 49], [836, 170], [1021, 107], [1160, 104], [3128, 102]], "atoms_Å": "Ge 0.000 0.000 0.000; C -0.203 -0.059 1.924; H 0.737 -0.336 2.402; H -0.511 0.919 2.293; H -0.964 -0.791 2.195; C 1.267 1.359 -0.579; H 0.993 2.327 -0.159; H 2.276 1.107 -0.249; H 1.273 1.439 -1.667; C 0.439 -1.735 -0.766; H 1.434 -2.050 -0.445; H 0.431 -1.688 -1.855; H -0.285 -2.483 -0.443; C -2.359 2.002 -2.261; C -1.865 0.599 -1.965; C -2.864 -0.459 -2.393; O -1.624 0.480 -0.577; H -1.616 2.741 -1.957; H -3.278 2.194 -1.703; H -2.565 2.132 -3.325; H -0.934 0.440 -2.533; H -3.797 -0.329 -1.841; H -3.079 -0.389 -3.462; H -2.480 -1.458 -2.182"}}, {"species": "GeHMe3", "name": "trimethylgermane", "formula": "C3H10Ge", "spin": "singlet", "starts_relaxed": {"by the learned potential": 16, "by DFT, until clearly higher": 1}, "in_PBE0-D3(BJ)": {"bonds_to_the_centre": [{"ligand": "H", "count": 1, "distances_Å": {"Ge–H": 1.539}, "bond_order": 0.93, "relaxed_force_constant_N_per_m": 255, "ligand's_intrinsic_charge_e": -0.12}, {"ligand": "Me", "count": 3, "distances_Å": {"Ge–C": 1.95}, "bond_order": 0.93, "relaxed_force_constant_N_per_m": 259, "ligand's_intrinsic_charge_e": -0.25}], "angles_degrees": {"C–Ge–C": [110], "C–Ge–H": [109]}, "centre's_charge_e": {"intrinsic": 0.86, "Bader": 1.55}, "dipole_moment_D": 0.51, "highest_filled_level_eV": -8.25, "orbital_gap_eV": 8.06, "zero_point_energy_kJ_per_mol": 308.7, "entropy_at_298_K_J_per_mol_K": 348, "strongest_harmonic_infrared_bands_[cm⁻¹,km/mol]": [[601, 93], [845, 185], [863, 59], [2094, 179], [3147, 56]], "atoms_Å": "Ge 0.000 0.000 0.000; H 0.802 0.991 -0.862; C -1.352 0.980 1.007; H -0.884 1.719 1.659; H -1.932 0.293 1.624; H -2.035 1.498 0.332; C -0.859 -1.306 -1.164; H -1.434 -2.017 -0.569; H -0.113 -1.858 -1.738; H -1.536 -0.812 -1.862; C 1.216 -0.905 1.227; H 0.664 -1.613 1.847; H 1.983 -1.451 0.678; H 1.708 -0.184 1.881"}}, {"species": "Me2CO", "name": "acetone", "formula": "C3H6O", "smiles": "CC(C)=O", "spin": "singlet"}], "run_times": ["search over shapes, conformers and spins, with the learned potential OrbMol-v2, 3 runs (10 to 24 atoms): 17 to 222 s each on 4 vCPUs (AMD EPYC, Intel Xeon).", "PBE0-D3(BJ) relaxations and vibrations, in the DFT code (24 atoms): 260 s on 8 vCPUs (AMD EPYC).", "single points in four functionals, with PBE0's charges and bond orders, in the DFT code, 2 runs (24 atoms): 155 to 187 s each on 8 vCPUs (AMD EPYC).", "PBE0-D3(BJ) relaxations and vibrations, in the DFT code, 2 runs (10 to 14 atoms): 15 to 91 s each on 4 vCPUs (AMD EPYC).", "single points in four functionals, with PBE0's charges and bond orders, in the DFT code, 2 runs (10 to 14 atoms): 29 to 69 s each on 4 vCPUs (AMD EPYC).", "CCSD(T) in a triple-zeta basis, and MP2 in a quadruple-zeta one, in the DFT code, 2 runs (24 atoms): 462 to 535 s each on 32 vCPUs (AMD EPYC).", "CCSD(T) in a triple-zeta basis, and MP2 in a quadruple-zeta one, in the DFT code (14 atoms): 48 s on 16 vCPUs (AMD EPYC).", "CCSD(T) in a triple-zeta basis, and MP2 in a quadruple-zeta one, in the DFT code (10 atoms): 11 s on 8 vCPUs (AMD EPYC).", "search for the saddle point, with the learned potential OrbMol-v2 (24 atoms): 390 s on 4 vCPUs (AMD EPYC).", "PBE0-D3(BJ) saddle search and vibrations, in the DFT code (24 atoms): 205 s on 8 vCPUs (AMD EPYC)."]}